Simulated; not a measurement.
{"subject": "4H-SiC with Se on 2.78% of the Si sites (1.3×10²¹ cm⁻³)", "series": ["Dopants on 2.78% of the Si sites of 4H-SiC (1.3×10²¹ cm⁻³)", "Se on Si in 4H-SiC"], "host": {"name": "4H-SiC", "space_group": "P6_3mc", "conventional_vectors_ang": {"a": [1.539, -2.665, 0.0], "b": [-3.078, 0.0, 0.0], "c": [0.0, 0.0, -10.077]}, "about": "Its lattice was relaxed beforehand in our DFT code, with r²SCAN.", "conduction_edge_at": "M", "valence_edge_at": "Γ"}, "cell": {"about": "One neutral dopant in a periodic cell with the undoped lattice, so the dopants form an ordered array, all of them substitutional, with no pairs, clusters or compensating defects. It doesn't show whether so much can be dissolved, or how much of it would be active in a real sample. In particular, one neutral dopant can't form a negative DX centre by taking another's electron.", "formula": "Si35C36Se", "nearest_dopants_apart_ang": 9.2, "vectors_ang": [[9.233, 0.0, 0.0], [-4.617, 7.996, 0.0], [0.0, 0.0, 10.077]]}, "structure": {"method": "r²SCAN in VASP 6.6.1 (our patched build), on a k-mesh of 3×3×3, through Γ, with our own optimiser. PBEsol first relaxed 12 starts with no symmetry in a cell of 72 atoms: the dopant on each of the 2 distinct sites, and on the best one or two, with its neighbours moved out or in, with a bond broken in either of two ways, and shaken. r²SCAN then relaxed the lowest few there, each with the symmetry that it nearly had, and the best once more with no symmetry and a bond stretched. A form with less symmetry is taken only if it's lower by about 0.03 eV. In r²SCAN, a dopant whose valence differs from the replaced atom's began with a moment, and unless one is given lost it, or was lower without it. A hybrid's own relaxation, which wasn't run, might trap a carrier that this leaves free.", "known_error": "The search can miss a lower form for a dopant with two or more spare electrons. ", "site": "Si 2a, beside 4 C (quasi-cubic)", "point_group": "3m", "keeps_the_site's_symmetry": true, "dopant's_move_ang": 0.01, "bonds_ang": ["C 2.087", "C 2.087", "C 2.087", "C 2.089"], "the_replaced_atom's_bonds_ang": ["C 1.883", "C 1.883", "C 1.883", "C 1.889"], "atoms_near_the_dopant_ang": ["Se 0.000 0.000 0.000", "C 0.000 -1.971 -0.685", "C -1.707 0.986 -0.685", "C 1.707 0.985 -0.685", "C 0.000 0.000 2.089", "Si -1.550 2.693 0.011", "Si 1.557 -2.689 0.011", "Si 3.107 -0.004 0.011", "Si 1.550 2.693 0.011", "Si -3.107 -0.004 0.011", "Si -1.557 -2.689 0.011", "C 0.000 0.000 -3.113", "Si 0.000 -1.809 -2.541", "Si -1.567 0.905 -2.541", "Si 1.567 0.905 -2.541", "Si -1.561 -0.901 2.565", "Si 1.561 -0.901 2.565", "Si 0.000 1.802 2.565", "C 3.077 -1.776 -0.620", "C 0.000 3.553 -0.620", "C -3.077 -1.776 -0.620", "C -1.537 2.664 1.899", "C 1.539 -2.663 1.899", "C 3.076 -0.001 1.899", "C 1.537 2.664 1.899", "C -3.076 -0.001 1.899", "C -1.539 -2.663 1.899"], "other_forms": [{"energy_over_it_eV": 0.2, "site": "Si 2b, beside 4 C (hexagonal)", "point_group": "3m", "keeps_the_site's_symmetry": true, "dopant's_move_ang": 0.03, "bonds_ang": ["C 2.057", "C 2.057", "C 2.057", "C 2.251"]}, {"energy_over_it_eV": 0.2, "site": "Si 2b, beside 4 C (hexagonal)", "point_group": "3m", "keeps_the_site's_symmetry": true, "dopant's_move_ang": 0.55, "bonds_ang": ["C 1.950", "C 1.950", "C 1.950", "C 2.516"]}], "notes": ["Another site or form lies close, and the other methods might prefer it."]}, "lattice_strain": {"method": "r²SCAN in VASP 6.6.1 (our patched build): the doped cell's stress, less the undoped cell's and corrected for the plane waves' cutoff and the forces left on its atoms, over the host's stiffness. This is the strain that would free the cell, to first order, averaged over the dopant's orientations. It includes the free carriers' own effect. The bands below are at the undoped lattice, and the gap's further change is the undoped host's under this strain, in r²SCAN.", "known_error": "Against measured lattices, for 17 dopants in Si, Ge, diamond, GaAs, GaSb and two oxides, the median error in the strain over the dopants' density was 0.25 Å³, or 9%, with every sign right, which passed our check. In those oxides, Nb's in SrTiO₃ was 1% too large, and Sn's in In₂O₃ 37% too small. It has no layered host.", "mean_linear_strain_percent": 0.41, "by_axis_percent": {"across c": 0.461, "along c": 0.309}, "linear_strain_over_the_dopants'_density_ang3": 3.05, "gap's_further_change_eV": 0.004}, "bands": {"method": "Each method is a self-consistent run in VASP 6.6.1 (our patched build) on the structure above, with a Gaussian smearing of 0.08 eV and no spin–orbit coupling. Our own script unfolds its orbitals by projecting them on the host's Bloch states. A doped cell's band edge is where most of the weight of the host's edge state has gone, so the dopant's own states may lie in the gap beyond it. Where the dopant splits degenerate states, an edge or valley is the mean of those that fold onto one k-point of the cell. Changes are from the same cell with no dopant, and an edge's own shift is against the mean potential at the cores of the host's atoms beyond the dopant's neighbours. A share on an atom is that of the weight within all the atoms' spheres. Carriers count as free where over half of their orbital (or 35%, if that gives a whole number of them) lies on the host's few states nearest the edge, or nearly all on its nearest dozen, and the edge itself holds some. Two filled orbitals that share one such state evenly count as one. The plane waves reach 430 eV, with the PAW files C_GW, Se_GW and Si_GW. Levels are from the doped cell's valence edge, and their ranges are over the k-points that were run. The dopant's own are the states with over a quarter of their weight on it, within the energies that were looked at.", "known_error": "Which of a dopant's carriers are bound, and its own levels, weren't checked against measurements, and one dopant in a cell can't be a mixture of charge states. Mo on 6.25% of In₂O₃'s In sites has no free electrons here in HSE06, though measured Mo-doped films have 2 to 5×10²⁰ cm⁻³. In our tests on F in ZnO and Al in Si, a cutoff of 620 eV with finer grids moved the meta-GGAs' change of gap, Fermi level and mass by at most 1%. For Al in 54 atoms of Si, a finer k-mesh moved HSE06's by 3%, 1% and under 1%. The array's shape matters. For 147 dopants in two shapes of cell, scaled to one concentration, r²SCAN's change of gap differed by a median of 0.012 eV (28% of it), and for one in ten by over 0.04 eV, or more than its own size.", "HSE06, a screened hybrid": {"k_mesh": "2×2×2, shifted off Γ", "spin": "It was run without spin.", "outcome": "It gives no free carriers.", "undoped_gap_eV": 3.137, "gap_change_eV": -0.053, "conduction_edge": {"shift_eV": -0.107, "weight_kept_percent": 89, "on_the_dopant_percent": 13.0, "split_between": [{"shift_eV": -0.214, "weight_percent": 71}, {"shift_eV": 0.328, "weight_percent": 17}]}, "valence_edge": {"shift_eV": -0.054, "weight_kept_percent": 98, "on_the_dopant_percent": 0.6}, "gap_between_the_cell's_filled_and_empty_bands_at_the_k_points_run_eV": 0.596, "impurity_bands_in_the_gap": [{"range_at_its_few_k_points_eV": [1.68, 2.38], "on_the_dopant_percent": 22, "on_its_neighbours_percent": 44, "can_hold_electrons": 2}], "dopant's_own_levels": [{"shell": "p", "range_at_its_few_k_points_eV": [3.74, 4.17], "on_the_dopant_percent": 27}], "energies_looked_at_eV": [-1.0, 6.3], "notes": ["The cell's own gap is narrower than that between these edges, since other states lie between them.", "Its k-mesh is too coarse to give a wide band's mean level or filling, and may part one such band into several entries."]}, "r²SCAN, a meta-GGA": {"k_mesh": "6×6×6, shifted off Γ", "spin": "It was run without spin.", "outcome": "It gives no free carriers.", "undoped_gap_eV": 2.605, "gap_change_eV": -0.052, "conduction_edge": {"shift_eV": -0.103, "weight_kept_percent": 86, "on_the_dopant_percent": 14.0, "split_between": [{"shift_eV": -0.789, "weight_percent": 7}, {"shift_eV": -0.211, "weight_percent": 70}, {"shift_eV": 0.34, "weight_percent": 17}]}, "valence_edge": {"shift_eV": -0.052, "weight_kept_percent": 98, "on_the_dopant_percent": 0.5}, "gap_between_the_cell's_filled_and_empty_bands_at_the_k_points_run_eV": 0.081, "impurity_bands_in_the_gap": [{"mean_eV": 1.95, "range_eV": [1.47, 2.36], "filled_percent": 100, "on_the_dopant_percent": 21, "on_its_neighbours_percent": 45, "can_hold_electrons": 2}], "dopant's_own_levels": [{"shell": "p", "lies": "in the conduction band", "mean_eV": 3.23, "range_eV": [2.83, 3.84], "filled_percent": 0, "on_the_dopant_percent": 28}], "energies_looked_at_eV": [-1.2, 5.5], "notes": ["The cell's own gap is narrower than that between these edges, since other states lie between them."]}, "TASK, a meta-GGA made for band gaps": {"k_mesh": "6×6×6, shifted off Γ", "spin": "It was run without spin.", "outcome": "It gives no free carriers.", "undoped_gap_eV": 2.955, "gap_change_eV": -0.073, "conduction_edge": {"shift_eV": -0.122, "weight_kept_percent": 86, "on_the_dopant_percent": 16.0, "split_between": [{"shift_eV": -0.234, "weight_percent": 70}, {"shift_eV": 0.378, "weight_percent": 16}]}, "valence_edge": {"shift_eV": -0.049, "weight_kept_percent": 98, "on_the_dopant_percent": 0.5}, "gap_between_the_cell's_filled_and_empty_bands_at_the_k_points_run_eV": 0.181, "impurity_bands_in_the_gap": [{"mean_eV": 2.17, "range_eV": [1.66, 2.59], "filled_percent": 100, "on_the_dopant_percent": 22, "on_its_neighbours_percent": 46, "can_hold_electrons": 2}], "dopant's_own_levels": [{"shell": "p", "lies": "in the conduction band", "mean_eV": 3.53, "range_eV": [3.1, 3.95], "filled_percent": 0, "on_the_dopant_percent": 29}], "energies_looked_at_eV": [-1.0, 6.2], "notes": ["The cell's own gap is narrower than that between these edges, since other states lie between them."]}, "LAK, a meta-GGA made for gaps and bonding": {"k_mesh": "6×6×6, shifted off Γ", "spin": "It was run without spin.", "outcome": "It gives no free carriers.", "undoped_gap_eV": 3.008, "gap_change_eV": -0.074, "conduction_edge": {"shift_eV": -0.124, "weight_kept_percent": 86, "on_the_dopant_percent": 15.0, "split_between": [{"shift_eV": -0.243, "weight_percent": 68}, {"shift_eV": 0.311, "weight_percent": 19}]}, "valence_edge": {"shift_eV": -0.049, "weight_kept_percent": 98, "on_the_dopant_percent": 0.5}, "gap_between_the_cell's_filled_and_empty_bands_at_the_k_points_run_eV": 0.202, "impurity_bands_in_the_gap": [{"mean_eV": 2.22, "range_eV": [1.75, 2.61], "filled_percent": 100, "on_the_dopant_percent": 22, "on_its_neighbours_percent": 46, "can_hold_electrons": 2}], "dopant's_own_levels": [{"shell": "p", "lies": "in the conduction band", "mean_eV": 3.52, "range_eV": [3.12, 3.92], "filled_percent": 0, "on_the_dopant_percent": 29}], "energies_looked_at_eV": [-0.9, 5.9], "notes": ["The cell's own gap is narrower than that between these edges, since other states lie between them."]}, "agreement": "The methods agree on the number of free carriers. At the undoped lattice the gap narrows in HSE06, r²SCAN, TASK and LAK."}, "run_times": ["PBEsol relaxation of a doped cell in VASP, 12 runs (72 atoms): 132 to 458 s each on 8 vCPUs (AMD EPYC, Intel Xeon).", "r²SCAN relaxation of a doped cell in VASP, 5 runs (72 atoms): 341 to 1,640 s each on 32 vCPUs (AMD EPYC).", "r²SCAN bands of the doped cell in VASP (72 atoms): 742 s on 32 vCPUs (AMD EPYC).", "r²SCAN stress of the doped cell in VASP (72 atoms): 822 s on 32 vCPUs (AMD EPYC).", "r²SCAN stress of the undoped cell in VASP (72 atoms): 927 s on 32 vCPUs (AMD EPYC).", "r²SCAN bands of the undoped cell in VASP (72 atoms): 363 s on 32 vCPUs (AMD EPYC).", "TASK bands of the doped cell in VASP (72 atoms): 778 s on 32 vCPUs (AMD EPYC).", "TASK bands of the undoped cell in VASP (72 atoms): 345 s on 32 vCPUs (Intel Xeon).", "LAK bands of the doped cell in VASP (72 atoms): 1,068 s on 32 vCPUs (AMD EPYC).", "LAK bands of the undoped cell in VASP (72 atoms): 442 s on 32 vCPUs (AMD EPYC).", "HSE06 bands of the doped cell in VASP (72 atoms): 1,788 s on 32 vCPUs (Intel Xeon).", "HSE06 bands of the undoped cell in VASP (72 atoms): 2,150 s on 32 vCPUs (AMD EPYC)."]}